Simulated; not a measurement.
{"formula": "Ba3Te2O9", "space_group": "P6_3/mmc", "property": "point defect", "of": {"defect": "As on Te's site"}, "method": {"name": "HSE06 supercell at one k-point, with the atoms held where r²SCAN left them after a search in PBEsol, and corrected for its size", "program": "VASP 6.6.1, with our DFT code for the band gap and the permittivities, and pydefect 0.10.1 for the correction", "known_error": "Only two deep acceptors' levels were checked, which were 0.06 and 0.13 eV deeper than measured; it binds localised holes less deeply than our study in r²SCAN, by up to 2 eV in the widest gaps."}, "notes": ["Charges from +1 to −1 were calculated, in a supercell of 84 atoms whose images lie 10.2 Å apart. There, at one mean-value k-point, away from Γ, VASP relaxed seven defect structures with PBEsol, and then, with r²SCAN, the best at each charge that the defect held. A relaxation stops, often at its first step in the second functional, once it is predicted to gain under 4 meV more in the first or 8 meV in the second, and that gain is counted. One that runs out of steps may have up to 50 meV left. The size correction (after Kumagai and Oba) uses a static permittivity of 15.2 to 17.3 by axis.", "VASP then ran HSE06 on four of the defect's structures and on the perfect cell, with the atoms held. Those are the states that were stable in r²SCAN or might become so, and the hybrid hasn't tested any other charge. The valence-band top is the perfect cell's highest level, moved by r²SCAN's step from its k-point to the true top, and the gap of 4.5 eV is HSE06's by our DFT code. These values leave out spin–orbit coupling, which hardly changes the ground state's gap.", "Each charge's spin was chosen in PBEsol, at a k-point that splits degenerate levels, so a higher one may be the true one. Only the nearest neighbours are listed, so longer bonds may be left out.", "The remaining notes are on the crystal's structure and ground state.", "The gap in r²SCAN is typically 20 to 30% too narrow, by our tests."], "caution": "Some of these results are doubtful; see the notes after them.", "values": {"host_band_gap_eV": 4.49, "stable_charges": null, "transition_levels": [{"charges": "+1/0", "above_valence_band_eV": null, "below_conduction_band_eV": null}, {"charges": "0/-1", "above_valence_band_eV": 1.09, "below_conduction_band_eV": 3.4}]}, "structure": {"cell": {"a": 5.88, "c": 14.359}, "sites": [["Ba", "2c", "1/3", "2/3", 0.25], ["Ba", "4f", "1/3", "2/3", 0.5608], ["Te", "4e", 0, 0, 0.1495], ["O", "6h", 0.8572, 0.7144, 0.25], ["O", "12k", 0.1634, 0.3268, 0.0911]], "relaxed_in": "r²SCAN", "starting_structure": "a measured one from the Crystallography Open Database"}, "ground_state": {"method": "r²SCAN", "program": "our DFT code", "energy_above_hull_meV_per_atom": 0, "magnetic_order": "none"}, "notes_on_the_results": {"notes": ["The study in r²SCAN has these doubts. At a charge of +1 the second hole comes out 1.02 eV less deep than the first, but from plain r²SCAN, which tends to spread such carriers. So that charge may well lie lower, and its energy and levels aren't settled. By this method a hole also traps itself in the perfect crystal, by 0.62 eV, so no more than the rest of its depth binds it to the defect. The hybrid ran only on its structures, so a level beside a charge of +1 isn't settled here either.", "As the Fermi level rises through the gap, the defect's charge seems to go from +1 to 0, then −1. (+1/0) isn't settled, and came out 0.59 eV above the valence-band top and 3.90 eV below the conduction-band bottom. (0/−1) lies 1.09 eV above the valence-band top and 3.40 eV below the conduction-band bottom.", "Counting from the valence-band top, the study from r²SCAN's energies, in the same gap, has (+1/0) unsettled at 0.53 eV; (0/−1) at 1.55 eV. That study's energy at a charge of 0 isn't plain r²SCAN's, whose self-interaction tends to spread a carrier. The trapped hole's energy is taken from its orbital, as calculated in the same structure without that carrier. Not all of that study's levels are settled.", "At a charge of −1, it has 6 O at 1.75 to 2.06 Å, where Te had 6 O at 1.86 to 2.05 Å. At a charge of 0, with one unpaired electron and 90% of the atoms' spin on two O, it has 6 O at 1.74 to 2.05 Å, where Te had 6 O at 1.86 to 2.05 Å. At a charge of +1, with two unpaired electrons and 84% of the atoms' spin on three O, it has 6 O at 1.76 to 1.92 Å, where Te had 6 O at 1.86 to 2.05 Å.", "At a charge of +1, HSE06 leaves a force of 1.8 eV/Å, net of any in the perfect cell, on an atom, so that state might gain up to some tenths of an eV by relaxing. With self-interaction taken out, the study in r²SCAN traps a hole 1.55 eV from the valence-band top, at a charge of 0. Methods can differ by half an eV or more on such a carrier, even on one structure.", "HSE06 often makes so wide a gap too narrow, by a few tenths of an eV or, in the widest, by over 2 eV, so levels may lie further from one edge or both than is given, and one just inside the true gap may be missed."]}, "run_times": {"this_property": ["Our DFT code, HSE06 single point with band energies (28 atoms, 32 k-points, bands at 1 k-point): 1.8 min on 16 vCPUs (AMD EPYC).", "Our DFT code, r²SCAN single point with band energies (28 atoms, 50 k-points, bands at 4 k-points): 19 s on 4 vCPUs (AMD EPYC).", "Our DFT code, r²SCAN DFPT Γ-point phonons, permittivity and Born charges with their ground state (28 atoms, 32 k-points, further k-points of its own for the field's response): 91 s on 16 vCPUs (AMD EPYC).", "pydefect, finite-size charge corrections, 17 runs: 2 to 3 s each on 4 vCPUs, summing to 40 s.", "Its runs, timed or not, include those on the perfect crystal, and the semilocal search for the defect's structures."]}}